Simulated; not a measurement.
{"formula": "AuSbPo", "space_group": "C2/c", "property": "electric field gradients and quadrupole couplings", "method": {"name": "r²SCAN+rVV10", "program": "dft", "known_error": "These runs use's own PAW data, which differ from the ground state's."}, "notes": ["The gradients are for atoms at rest. Vzz is the tensor's principal value of largest size. A coupling is the size of eQVzz/h, for the isotope's tabulated quadrupole moment Q (Stone, IAEA, INDC(NDS)-0833, 2021).", "Spin–orbit coupling is left out, which can move the gradients at and beside Au, Sb and Po. In our tests it moved some heavy elements' by next to nothing, and Bi's in Bi₂Se₃ by over half.", "We haven't compared a gradient at Po with measurement, so the known error doesn't cover it.", "The remaining notes are on the crystal's structure and ground state.", "Nearly all the compounds of Po from which the hull is built are copies of like elements' compounds, so a missing competing phase is likelier than usual."], "caution": "Some of these results are doubtful; see the notes after them.", "structure": {"cell": {"a": 12.273, "b": 4.54, "c": 12.692, "beta": 106.39}, "sites": [["Au", "8f", 0.1237, 0.2287, 0.124], ["Sb", "8f", 0.0283, 0.2213, 0.9047], ["Po", "8f", 0.2006, 0.166, 0.3549]], "relaxed_in": "r²SCAN+rVV10", "starting_structure": "a guess, made by putting other elements into another crystal's structure, with its cell estimated from like compounds, by learned potentials and a fit to DFT's volumes"}, "values": {"sites": {"Au": {"Vzz_1e21_V_per_m2": 22.0, "asymmetry": 0.62, "Vzz_axis": "at 88° to its shortest bond (to Sb)", "isotope": "197Au", "quadrupole_coupling_size_MHz": 291, "highest_NQR_line_MHz": 154}, "Sb": {"Vzz_1e21_V_per_m2": -13.3, "asymmetry": 0.89, "isotope": "121Sb", "quadrupole_coupling_size_MHz": 174, "highest_NQR_line_MHz": 46.9}, "Po": {"Vzz_1e21_V_per_m2": 49.1, "asymmetry": 0.53}}}, "ground_state": {"method": "r²SCAN+rVV10", "program": "dft", "energy_above_hull_meV_per_atom": 0, "magnetic_order": "none"}, "notes_on_the_results": {"notes": ["By Löwdin's projections in the DFT code, Au's d orbitals hold 9.62 electrons, and dxy + dx²−y² − (dxz + dyz)/2 − dz² is −0.15, with z along the axis of Vzz. These counts move charge from anions to cations, so they compare only between sites with like neighbours, and to about 0.03 electron. A positive imbalance makes Vzz more positive, but uneven p orbitals, which aren't counted, often outweigh it.", "The gradient at Au is less sure than the known error says. Those of linear gold(I) were 11 to 38% too small, and those of square-planar gold(III) up to 1.9 mm/s off, most of all where the measured one is near zero.", "At Sb and Po, a coarser mesh of k-points may change the gradient by up to a quarter, or by 0.04 × 10²¹ V/m² where it is small.", "Where the asymmetry is near 1, Vzz's sign and axis say little.", "The remaining notes are on the crystal's structure and ground state.", "The ground state's bands, in r²SCAN+rVV10, touch or overlap only slightly, and that functional can close a real gap."]}, "run_times": {"this_property": ["r²SCAN+rVV10 single point with electric field gradients (12 atoms, 588 k-points): 35 s on 16 vCPUs (Intel Xeon).", "r²SCAN+rVV10 single point with electric field gradients on a coarser k-mesh as a check (12 atoms, 288 k-points): 3.9 min on 4 vCPUs (Intel Xeon).", "r²SCAN+rVV10 single point (12 atoms, 135 k-points): 30 s on 16 vCPUs (Intel Xeon).", "Together these used 33 vCPU-minutes."]}}